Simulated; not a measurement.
{"formula": "RbLi2CuSe2", "space_group": "I4/mmm", "property": "band gap", "method": {"name": "HSE06, without phonons or spin–orbit coupling, but for the values that name the coupling", "program": "dft", "known_error": "In our tests on 80 compounds of Cu or Ag, HSE06 missed the measured gap by 0.35 eV on average, and was usually too narrow."}, "notes": ["The change that spin–orbit coupling makes to the gap is from HSE06 made self-consistent with it.", "Coordinates of k are in the reciprocal axes of the conventional cell."], "structure": {"cell": {"a": 4.604, "c": 13.695}, "sites": [["Rb", "2a", 0, 0, 0], ["Li", "4d", 0, 0.5, 0.25], ["Cu", "2b", 0, 0, 0.5], ["Se", "4e", 0, 0, 0.3383]], "relaxed_in": "r²SCAN+rVV10", "starting_structure": "a calculated one, made by putting other elements into a structure from the Materials Project or the Crystallography Open Database and relaxing it with the learned potential PET-OMat"}, "values": {"band_gap_eV": 3.27, "gap_type": "indirect", "valence_top_at": "zone-boundary point k = (0, 0, 1)", "conduction_bottom_at": "Γ", "least_direct_gap_eV": 3.75, "least_direct_gap_at": "zone-boundary point k = (0, 0, 1)", "band_gap_with_spin_orbit_eV": 3.15, "least_direct_gap_with_spin_orbit_eV": 3.63}, "ground_state": {"method": "r²SCAN+rVV10", "program": "dft", "energy_above_hull_meV_per_atom": 62, "band_gap_eV": 2.67, "magnetic_order": "none"}, "notes_on_the_results": {"notes": ["The remaining notes are on the crystal's structure and ground state.", "The crystal's relaxation began in space group I4mm with 6 atoms in the primitive cell, and ended within 0.03 Å of the higher symmetry of space group I4/mmm."]}, "run_times": {"this_property": ["HSE06 single point with band energies (6 atoms, 75 k-points, bands at 6 k-points): 19 s on 16 vCPUs (Intel Xeon).", "r²SCAN+SOC single point with band energies (6 atoms, 36 k-points, with a search for the band edges over many further k-points): 7 s on 16 vCPUs (Intel Xeon).", "HSE06+SOC single point with band energies (6 atoms, 75 k-points, bands at 1 k-point): 80 s on 16 vCPUs (Intel Xeon).", "r²SCAN single point, 2 runs (6 atoms): 7 s (75 k-points) and 7 s (256 k-points) on 4 vCPUs.", "r²SCAN single point with band energies, 2 runs (6 atoms, 75 k-points): 5 s (bands at 13 k-points) and 12 s (bands at 54 k-points) on 4 vCPUs.", "Together these used 30 vCPU-minutes."]}}